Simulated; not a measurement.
{"formula": "C10H8Cl2N2S2Si", "space_group": "P-1", "property": "Bader charges", "method": {"name": "r²SCAN+rVV10, with Bader's analysis of the density", "program": "our DFT code", "known_error": "In our tests on over 100 crystals, our DFT code's and VASP's mean charges of an element differed by 0.01 e in the median, and by about 0.3 e at most, in perchlorates, where our DFT code's match a calculation with all the electrons."}, "notes": ["Sites are numbered by element in the order of the structure's list, and are given only where an element's atoms differ by 0.05 e or more.", "A Bader charge is not an oxidation state: in a salt it's usually smaller, and in an alloy it also counts how the atoms share the space.", "Our own script averages the atoms' charges, and gives any maximum of the density on a bond between two like atoms of a non-metal or metalloid to those atoms.", "The remaining notes are on the crystal's structure and ground state.", "In a crystal of molecules, the gap in r²SCAN+rVV10 was typically 35 to 45% narrower than by G₀W₀ in our tests."], "values": {"mean_charges_e": {"N": -1.52, "H": 0.11, "Si": 2.9, "C": 0.16, "S": -0.37, "Cl": -0.77}, "charges_of_unlike_sites_e": {"C1": 0.29, "C2": 0.49, "C3": 0.02, "C4": 0.01, "C5": -0.02, "C6": 0.28, "C7": 0.01, "C8": -0.02, "C9": 0.01, "C10": 0.48}, "mean_basin_volumes_Å3": {"N": 12.1, "H": 6.3, "Si": 4.1, "C": 10.4, "S": 28.5, "Cl": 32.0}}, "structure": {"cell": {"a": 6.963, "b": 8.034, "c": 12.055, "alpha": 83.22, "beta": 87.16, "gamma": 67.05}, "sites": [["N", "2i", 0.1698, 0.2041, 0.386], ["N", "2i", 0.3242, 0.0735, 0.1872], ["H", "2i", 0.1972, 0.9682, 0.4854], ["H", "2i", 0.2093, 0.0052, 0.9303], ["H", "2i", 0.21, 0.3168, 0.9177], ["H", "2i", 0.2734, 0.5575, 0.4495], ["H", "2i", 0.3288, 0.058, 0.6487], ["H", "2i", 0.3665, 0.3579, 0.6287], ["H", "2i", 0.4885, 0.6233, 0.1703], ["H", "2i", 0.4748, 0.2462, 0.136], ["Si", "2i", 0.0481, 0.2096, 0.2438], ["C", "2i", 0.1881, 0.3672, 0.3731], ["C", "2i", 0.2178, 0.0956, 0.4823], ["C", "2i", 0.2615, 0.4261, 0.4598], ["C", "2i", 0.2909, 0.1469, 0.5713], ["C", "2i", 0.3128, 0.3136, 0.5593], ["C", "2i", 0.3245, 0.9034, 0.1996], ["C", "2i", 0.34, 0.0331, 0.894], ["C", "2i", 0.3407, 0.2077, 0.8853], ["C", "2i", 0.4914, 0.758, 0.1621], ["C", "2i", 0.4876, 0.1067, 0.1421], ["S", "2i", 0.0944, 0.9113, 0.2642], ["S", "2i", 0.0989, 0.4728, 0.2418], ["Cl", "2i", 0.0822, 0.7205, 0.9242], ["Cl", "2i", 0.261, 0.7059, 0.6765]], "relaxed_in": "r²SCAN+rVV10", "starting_structure": "a measured one from the Crystallography Open Database"}, "ground_state": {"method": "r²SCAN+rVV10", "program": "our DFT code", "energy_above_hull_meV_per_atom": 245, "magnetic_order": "none"}, "run_times": {"this_property": ["Our DFT code, r²SCAN+rVV10 single point with Bader charges (50 atoms, 80 k-points): 50 s on 16 vCPUs (AMD EPYC)."]}}